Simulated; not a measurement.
{"formula": "Cs2ZnGe3S8", "space_group": "P2_1/c", "property": "cell", "units": {"volume": "Å³ per atom", "a": "Å", "b": "Å", "c": "Å", "β": "degrees"}, "notes": ["A calculated cell leaves out zero-point and thermal expansion, unless its method names them.", "The starting structure is a calculated one from the Open Quantum Materials Database, with 56 atoms in the primitive cell.", "A method without structure_from relaxed the crystal itself. Its time sums all of its runs on this crystal, with any search of magnetic orders. A method with structure_from starts from that ground state, whose runs its time leaves out, and so does one with relaxed_again_from, which then relaxes the crystal by its own method. Runs on elements and free atoms, which many crystals share, are mostly left out too. Machines differ, so like runs' times can differ severalfold. K-points are counted before symmetry."], "caution": "Some of these results are doubtful; see the notes after them.", "calculated": {"the local density approximation": [{"method": "LDA", "program": "our DFT code", "values": {"volume": 25.23, "a": 7.12, "b": 16.661, "c": 14.255, "β": 123.33}, "vCPU_hours": 2.1, "longest_run": "Our DFT code, LDA single point with band energies (56 atoms, 8 k-points, bands at 27 k-points): 3.3 min on 16 vCPUs (Intel Xeon)"}], "GGAs": [{"method": "AM05", "program": "VASP 6.6.1", "values": {"volume": 30.22, "a": 7.297, "b": 16.983, "c": 15.713, "β": 119.64}}, {"method": "BLYP", "program": "our DFT code", "values": {"volume": 34.19, "a": 7.525, "b": 17.699, "c": 16.51, "β": 119.46}, "vCPU_hours": 1.6, "longest_run": "Our DFT code, BLYP relaxation (56 atoms, 8 k-points, 11 steps): 69 s on 16 vCPUs (Intel Xeon)"}, {"method": "PBE", "program": "VASP 6.6.1", "values": {"volume": 30.96, "a": 7.38, "b": 17.218, "c": 15.842, "β": 120.55}}, {"method": "PBE", "program": "our DFT code", "values": {"volume": 30.93, "a": 7.378, "b": 17.206, "c": 15.798, "β": 120.26}, "vCPU_hours": 1.4, "longest_run": "Our DFT code, PBE single point (56 atoms, 36 k-points): 63 s on 16 vCPUs (Intel Xeon)"}, {"method": "PBEsol", "program": "our DFT code", "values": {"volume": 27.76, "a": 7.229, "b": 16.843, "c": 14.997, "β": 121.65}, "vCPU_hours": 2.0, "longest_run": "Our DFT code, PBEsol single point (56 atoms, 8 k-points, spin-polarised): 3.5 min on 16 vCPUs (Intel Xeon)"}, {"method": "PBEsol", "program": "VASP 6.6.1", "values": {"volume": 27.72, "a": 7.233, "b": 16.845, "c": 15.108, "β": 122.5}}, {"method": "revPBE", "program": "our DFT code", "caution": "Some of these results are doubtful; see the notes after them.", "values": {"volume": 33.93, "a": 7.493, "b": 17.513, "c": 16.602, "β": 119.29}, "vCPU_hours": 1.3, "longest_run": "Our DFT code, revPBE single point with band energies (56 atoms, 6 k-points, bands at 33 k-points): 56 s on 16 vCPUs (Intel Xeon)"}, {"method": "RPBE", "program": "our DFT code", "caution": "Some of these results are doubtful; see the notes after them.", "values": {"volume": 34.36, "a": 7.524, "b": 17.587, "c": 16.712, "β": 119.55}, "vCPU_hours": 2.1, "longest_run": "Our DFT code, RPBE single point (56 atoms, 8 k-points, spin-polarised): 3.5 min on 16 vCPUs (Intel Xeon)"}], "GGAs with dispersion forces": [{"method": "BEEF-vdW", "program": "VASP 6.6.1", "caution": "Some of these results are doubtful; see the notes after them.", "values": {"volume": 30.54, "a": 7.43, "b": 17.351, "c": 15.852, "β": 123.19}}, {"method": "optB86b-vdW", "program": "VASP 6.6.1", "caution": "Some of these results are doubtful; see the notes after them.", "values": {"volume": 27.01, "a": 7.263, "b": 17.014, "c": 14.928, "β": 124.91}}, {"method": "optB88-vdW", "program": "VASP 6.6.1", "caution": "Some of these results are doubtful; see the notes after them.", "values": {"volume": 27.49, "a": 7.303, "b": 17.127, "c": 15.004, "β": 124.88}}, {"method": "PBE+D3", "program": "our DFT code", "caution": "Some of these results are doubtful; see the notes after them.", "values": {"volume": 27.3, "a": 7.265, "b": 16.971, "c": 15.023, "β": 124.37}, "vCPU_hours": 1.7, "longest_run": "Our DFT code, PBE+D3 single point (56 atoms, 8 k-points, spin-polarised): 71 s on 16 vCPUs (Intel Xeon)"}, {"method": "rev-vdW-DF2", "program": "VASP 6.6.1", "caution": "Some of these results are doubtful; see the notes after them.", "values": {"volume": 27.28, "a": 7.279, "b": 17.046, "c": 14.992, "β": 124.78}}, {"method": "revPBE+D3", "program": "our DFT code", "caution": "Some of these results are doubtful; see the notes after them.", "values": {"volume": 26.9, "a": 7.257, "b": 16.944, "c": 14.865, "β": 124.51}, "vCPU_hours": 1.6, "longest_run": "Our DFT code, revPBE+D3 single point with band energies (56 atoms, 8 k-points, bands at 17 k-points): 56 s on 16 vCPUs (Intel Xeon)"}, {"method": "rVV10", "program": "VASP 6.6.1", "caution": "Some of these results are doubtful; see the notes after them.", "values": {"volume": 27.43, "a": 7.315, "b": 17.191, "c": 14.906, "β": 124.97}}, {"method": "vdW-DF-cx", "program": "VASP 6.6.1", "caution": "Some of these results are doubtful; see the notes after them.", "values": {"volume": 26.91, "a": 7.243, "b": 16.94, "c": 14.933, "β": 124.66}}, {"method": "vdW-DF2", "program": "VASP 6.6.1", "caution": "Some of these results are doubtful; see the notes after them.", "values": {"volume": 30.27, "a": 7.491, "b": 17.668, "c": 15.532, "β": 124.45}}, {"method": "vdW-DF3-opt2", "program": "VASP 6.6.1", "caution": "Some of these results are doubtful; see the notes after them.", "values": {"volume": 26.79, "a": 7.253, "b": 16.999, "c": 14.861, "β": 125.03}}], "meta-GGAs": [{"method": "LAK", "program": "VASP 6.6.1", "caution": "Some of these results are doubtful; see the notes after them.", "values": {"volume": 28.92, "a": 7.371, "b": 17.236, "c": 15.566, "β": 125}}, {"method": "MS2", "program": "VASP 6.6.1", "caution": "Some of these results are doubtful; see the notes after them.", "values": {"volume": 29.25, "a": 7.307, "b": 16.98, "c": 15.668, "β": 122.59}}, {"method": "revTPSS", "program": "VASP 6.6.1", "values": {"volume": 30.0, "a": 7.329, "b": 17.004, "c": 15.598, "β": 120.19}}, {"method": "r²SCAN", "program": "our DFT code", "caution": "Some of these results are doubtful; see the notes after them.", "values": {"volume": 28.8, "a": 7.312, "b": 17.076, "c": 15.636, "β": 124.28}, "vCPU_hours": 3.4, "longest_run": "Our DFT code, r²SCAN single point (56 atoms, 8 k-points, spin-polarised): 4.5 min on 16 vCPUs (Intel Xeon)"}, {"method": "r²SCAN", "program": "VASP 6.6.1", "caution": "Some of these results are doubtful; see the notes after them.", "values": {"volume": 28.85, "a": 7.317, "b": 17.078, "c": 15.474, "β": 123.33}}, {"method": "r²SCAN+D3", "program": "our DFT code", "caution": "Some of these results are doubtful; see the notes after them.", "values": {"volume": 27.31, "a": 7.263, "b": 16.979, "c": 15.25, "β": 125.58}, "vCPU_hours": 1.7, "longest_run": "Our DFT code, r²SCAN+D3 single point (56 atoms, 8 k-points, spin-polarised): 68 s on 16 vCPUs (Intel Xeon)"}, {"method": "r²SCAN+D4", "program": "our DFT code", "caution": "Some of these results are doubtful; see the notes after them.", "values": {"volume": 27.71, "a": 7.277, "b": 17.006, "c": 15.377, "β": 125.37}, "vCPU_hours": 2.8, "longest_run": "Our DFT code, r²SCAN+D4 single point (56 atoms, 8 k-points, spin-polarised): 4.3 min on 16 vCPUs (Intel Xeon)"}, {"method": "r²SCAN+rVV10", "program": "our DFT code", "caution": "Some of these results are doubtful; see the notes after them.", "values": {"volume": 27.08, "a": 7.254, "b": 16.974, "c": 15.147, "β": 125.58}, "vCPU_hours": 2.1, "longest_run": "Our DFT code, r²SCAN+rVV10 single point with band energies (56 atoms, 8 k-points, bands at 34 k-points): 1.8 min on 16 vCPUs (Intel Xeon)"}, {"method": "r²SCAN-L", "program": "VASP 6.6.1", "caution": "Some of these results are doubtful; see the notes after them.", "values": {"volume": 28.44, "a": 7.302, "b": 17.059, "c": 15.385, "β": 123.79}}, {"method": "SCAN", "program": "VASP 6.6.1", "caution": "Some of these results are doubtful; see the notes after them.", "values": {"volume": 28.38, "a": 7.291, "b": 17.044, "c": 15.441, "β": 124.09}}], "hybrid functionals": [{"method": "B3LYP", "program": "our DFT code", "caution": "Some of these results are doubtful; see the notes after them.", "values": {"volume": 32.72, "a": 7.449, "b": 17.447, "c": 16.283, "β": 120.02}, "vCPU_hours": 8.9, "longest_run": "Our DFT code, B3LYP relaxation (56 atoms, 4 k-points, 2 steps): 4.7 min on 32 vCPUs (Intel Xeon)"}, {"method": "HSE06", "program": "our DFT code", "caution": "Some of these results are doubtful; see the notes after them.", "values": {"volume": 30.32, "a": 7.343, "b": 17.077, "c": 15.766, "β": 120.83}, "vCPU_hours": 11, "longest_run": "Our DFT code, HSE06 relaxation (56 atoms, 4 k-points, 2 steps): 5.5 min on 32 vCPUs (Intel Xeon)"}, {"method": "HSE06", "program": "VASP 6.6.1", "caution": "Some of these results are doubtful; see the notes after them.", "values": {"volume": 30.23, "a": 7.379, "b": 17.098, "c": 15.828, "β": 122.03}}, {"method": "HSE06+D3", "program": "our DFT code", "caution": "Some of these results are doubtful; see the notes after them.", "values": {"volume": 26.22, "a": 7.214, "b": 16.827, "c": 14.869, "β": 125.56}, "vCPU_hours": 4.9, "longest_run": "Our DFT code, HSE06+D3 relaxation (56 atoms, 6 k-points, 7 steps): 3.0 min on 32 vCPUs (AMD EPYC)"}, {"method": "HSEsol", "program": "our DFT code", "caution": "Some of these results are doubtful; see the notes after them.", "values": {"volume": 28.02, "a": 7.242, "b": 16.87, "c": 15.5, "β": 124.06}, "vCPU_hours": 22, "longest_run": "Our DFT code, HSEsol relaxation (56 atoms, 4 k-points, 5 steps): 19 min on 32 vCPUs (AMD EPYC)"}, {"method": "PBE0", "program": "our DFT code", "caution": "Some of these results are doubtful; see the notes after them.", "values": {"volume": 30.21, "a": 7.337, "b": 17.067, "c": 15.757, "β": 120.97}, "vCPU_hours": 7.0, "longest_run": "Our DFT code, r²SCAN single point (56 atoms, 8 k-points, spin-polarised): 4.5 min on 16 vCPUs (Intel Xeon)"}, {"method": "r²SCAN0", "program": "our DFT code", "caution": "Some of these results are doubtful; see the notes after them.", "values": {"volume": 28.72, "a": 7.302, "b": 17.01, "c": 15.686, "β": 124.36}, "vCPU_hours": 6.7, "longest_run": "Our DFT code, r²SCAN0 relaxation (56 atoms, 4 k-points, 6 steps): 4.8 min on 32 vCPUs (AMD EPYC)"}, {"method": "r²SCANh", "program": "our DFT code", "caution": "Some of these results are doubtful; see the notes after them.", "values": {"volume": 28.77, "a": 7.308, "b": 17.049, "c": 15.64, "β": 124.22}, "vCPU_hours": 5.4, "longest_run": "Our DFT code, r²SCAN single point (56 atoms, 8 k-points, spin-polarised): 4.5 min on 16 vCPUs (Intel Xeon)"}]}, "without_a_value": [{"methods": ["r²SCAN in ABINIT"], "why": "It gave no result. Our own script stopped ABINIT's run of band energies, because its log had been silent for 30 minutes. But ABINIT logs only the first k-point of such a run, so it was probably still working. That is listed as an error, though the stop was ours."}, {"methods": ["OFR2 in VASP"], "why": "Our set-up doesn't run it."}], "notes_on_the_results": {"notes_on_several_methods": [{"methods": ["PBEsol in VASP 6.6.1", "revPBE", "RPBE", "BEEF-vdW", "optB86b-vdW", "optB88-vdW", "PBE+D3", "rev-vdW-DF2", "revPBE+D3", "rVV10", "vdW-DF-cx", "vdW-DF2", "vdW-DF3-opt2", "LAK", "MS2", "r²SCAN", "r²SCAN+D3", "r²SCAN+D4", "r²SCAN+rVV10", "r²SCAN-L", "SCAN", "B3LYP", "HSE06", "HSE06+D3", "HSEsol", "PBE0", "r²SCAN0", "r²SCANh"], "note": "Its relaxation moved far from the starting structure, so its bonding may differ from the real crystal's."}]}}